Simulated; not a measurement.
{"material": "rutile TiO₂ with 1 La for Ti and 1 Sb for Ti in 8 formula units, in the lowest arrangement found, stress-free", "wanted": "its permittivity, soft modes and gap, as a capacitor's dielectric", "series": ["rutile TiO₂ with 1 M for Ti and 1 Sb for Ti in 8 formula units, in the lowest arrangement found, stress-free: M changes", "rutile TiO₂ with 1 La for Ti in 8 formula units, made neutral, in the lowest arrangement found, stress-free: what makes it neutral changes", "rutile TiO₂ with 1 La for Ti and 1 M for Ti in 8 formula units, in the lowest arrangement found, stress-free: M changes", "rutile TiO₂ with n times 1 La for Ti and 1 Sb for Ti, in the lowest arrangement found, stress-free: the share changes"], "method": "Plane-wave PAW DFT in VASP 6.6.1 (a patched build, r10), at 0 K and without spin, in a neutral periodic cell, Ti₆LaSbO₁₆. It has a cutoff of 600 eV, mostly the GW potentials, a correction for Pulay stress, and 16 k-points, moved a quarter of a step off Γ. The learned potential PET-MAD relaxed all 4 distinct arrangements of the added and missing atoms. It then searched for distortions from 37 shaken starts, and PBEsol relaxed its lowest 2 minima and went on from the lowest. As the cell repeats, its added Sb and La atoms form endless sheets of sites under 4.7 Å apart. Each functional relaxed the atoms and the lattice itself, and went on downhill wherever a vibration at Γ was unstable, alone or with a strain, whose stiffness was taken from the learned potential. So only distortions with this cell's period were tried. Force constants are by central differences: along all 69 directions in PBEsol, and along the soft and polar ones (12 in r²SCAN+rVV10 and 14 in the LDA) in the others, with PBEsol's between the rest. Optical permittivities and Born charges are by perturbation theory, which VASP doesn't have for meta-GGAs. So each permittivity that is labelled r²SCAN+rVV10 has that functional's structure and forces, but PBEsol's optical part and Born charges on that structure. For fields of 1 MV/cm, the atoms are relaxed at fixed strain under the field's forces on their zero-field Born charges, with the symmetry that the field leaves. Gaps are on a finer mesh through Γ. A hybrid's is for the r²SCAN+rVV10 structure, as PBEsol's gap there plus the hybrid's change from it on a coarse mesh. The dielectric-dependent hybrid is PBE0 with its share of exact exchange set to 1 over PBEsol's mean optical permittivity there.", "definitions": "Permittivities are relative and at fixed strain, for one domain with classical ions at 0 K, and have no part from moving walls, hopping defects or carriers. a, b and c are the conventional axes of the ideal rutile structure, as this cell deforms them. Where it shears them, values along a, b and c are along the three perpendicular directions that lie nearest to them. A mean is a third of the trace. A numerical range is for every force constant being 0.1 eV/Å² stiffer or softer, and a permittivity is given as over a value where a direction that carries a dipole is too flat to resolve. The permittivity between two fields is the change in electric displacement over the change in field, each applied to the relaxed cell. An axis's soft mode is the lowest transverse vibration that gives at least a tenth of the ions' permittivity along it, or else the one that gives most. Where several give about a tenth, a slight change in the forces can change which that is. A negative frequency is an imaginary one. A polar distortion is one that allows a polarisation which the ions on their ideal sites wouldn't, and may be only a dopant's off-centring. Shifts are from the nearest ideal sites, less the anions' mean shift. Their polarisation has no part from the electrons, and includes that of the atoms that move around a dopant or vacancy, which isn't ferroelectricity. Space groups hold within 0.012 Å, and coordinations are Hoppe's effective ones. A cell's framework is the bonds of the cations on Ti's sites, up to 1.3 times each one's mean length. The cell counts as its phase while it keeps most of the ideal framework's bonds, gains few others, and keeps roughly its shape, so it may be tilted, distorted, or rebuilt around a dopant.", "known_errors": ["Against measurements, where the first method is judged by marks that were set beforehand. In these checks alone, a cell with any polar distortion counts as having a 1/ε of 0, since none of the measured crystals is ferroelectric.", "1/ε of rutile, anatase, SnO₂ and GeO₂ at room temperature, in r²SCAN+rVV10, PBEsol and the LDA: 7 values are off by a mean 27%, 31% and 21%, or with signs −23%, −31% and −19% (mark 20%). That misses.", "1/ε of rutile, titanates and BaZrO₃ under 50 K, in r²SCAN+rVV10, PBEsol and the LDA: 6 values are off by a mean 32%, 49% and 31%, or with signs −27%, −49% and −2.7% (mark 20%). That misses.", "1/ε between undoped oxides or their axes, in r²SCAN+rVV10, PBEsol and the LDA: 20 changes are off by 23%, 24% and 26% of their mean size (mark 50%); the sign is right in 20, 20 and 20 of 20 (mark 80%). That passes. Scored again afterwards, with each polar cell's own permittivity: 20 changes are off by 24%, 26% and 26% of their mean size; the sign is right in 20, 19 and 20 of 20.", "1/ε with doping or alloying, in rutile, perovskites and MgO, where Al in rutile has only a sign, in r²SCAN+rVV10, PBEsol and the LDA: 7 changes are off by 132%, 122% and 136% of their mean size (mark 50%); the sign is right in 8, 5 and 7 of 10 (mark 80%). That misses. Scored again afterwards, with each polar cell's own permittivity: 7 changes are off by 62%, 72% and 63% of their mean size; the sign is right in 8, 6 and 7 of 10.", "SrTiO₃'s permittivity between ±1 MV/cm at room temperature, from a fit that is probably extrapolated, and which of two directions in rutile a field lowers more, in r²SCAN+rVV10, PBEsol and the LDA: 1 value is off by 39%, 54% and 17%, or with signs 39%, 54% and 17% (mark 30%); the sign is right in 1, 1 and 1 of 1 (mark 100%). That misses.", "Undoped oxides' soft modes at room temperature, in r²SCAN+rVV10, PBEsol and the LDA: 11 values are off by a mean 17%, 27% and 15%, or with signs −14%, −27% and −9% (mark 15%). That misses.", "Undoped oxides' lattice constants at room temperature, in r²SCAN+rVV10, PBEsol and the LDA: 12 values are off by a mean 0.2%, 0.3% and 1.2%, or with signs −0.2%, −0.3% and −1.2% (mark 0.5%). That passes.", "Undoped oxides' optical permittivity, which for the first method is PBEsol's on its structure, in r²SCAN+rVV10, PBEsol and the LDA: 7 values are off by a mean 15%, 16% and 15%, or with signs 15%, 16% and 15% (mark 10%). That misses.", "Undoped oxides' gaps, mostly optical ones, in HSE06, the dielectric-dependent hybrid, r²SCAN+rVV10, PBEsol and the LDA: 18 values are off by a mean 8%, 6%, 29%, 42% and 40%, or with signs −2.6%, 3.0%, −29%, −42% and −40% (mark 10%); 11 changes are off by 38%, 20%, 38%, 48% and 43% of their mean size (mark 50%); the sign is right in 10, 11, 10, 9 and 10 of 11 (mark 80%). That passes.", "Undoped rutile TiO₂ is much too soft here. Its permittivity in r²SCAN+rVV10 is about 270 along a and 440 along c, against a measured 90 and 167 at room temperature, and 115 and 251 at 4 K (Samara and Peercy). So it probably turns polar too readily with strain or dopants. In PBEsol even the stress-free crystal distorts, by its vibration at (½, ½, ¼), which the real one doesn't.", "A ferroelectric cell's permittivity is that of one frozen domain. So a dopant or strain that makes it more polar can lower it here, and yet raise it at room temperature, by bringing the Curie point nearer. No such permittivity has a check against measurements.", "A finer k-mesh moved a soft mode's force constant by up to 0.1 eV/Å² in rutile, anatase and SrTiO₃, which is about 3% of a permittivity of 100, and 30% of one of 1,000. Equivalent axes can differ by as much. Four cases were repeated whole on finer meshes, which moved their gaps by under 1%.", "In the first 63 repeats in Quantum ESPRESSO, with other potentials, PBEsol's 1/ε differed by a median 3%. Soft crystals differed more: KTaO₃'s permittivity was about 330 here and 2,500 there, and BaO's 109 and 75.", "A doped cell is one arrangement, and not an average over them. So the arrangement, and the cell's shape, can decide the sign of a change, and of a trend with the share.", "The learned potential slightly favours polar forms. Of the first 135 cells that were searched again from another seed, two ended lower, by 1 and 4 meV per formula unit. "], "doubts": ["Some of these results are doubtful; see the notes after them."], "static_permittivity_along_a_b_c": {"r²SCAN+rVV10": [30.3, 30.3, 51.5], "PBEsol": [29.7, 29.7, 50.8], "LDA": [31.0, 31.0, 71.1]}, "mean_static_permittivity": {"r²SCAN+rVV10": 37.3, "PBEsol": 36.7, "LDA": 44.4}, "principal_static_permittivities": {"r²SCAN+rVV10": [21.3, 38.8, 51.9], "PBEsol": [20.6, 38.4, 51.1], "LDA": [22.7, 38.2, 72.1]}, "optical_permittivity_along_a_b_c": {"PBEsol on the r²SCAN+rVV10 structure": [5.7, 5.7, 6.3], "PBEsol": [5.61, 5.61, 6.24], "LDA": [5.83, 5.83, 6.44]}, "along c (the most polarisable axis in PBEsol)": {"static_permittivity's_numerical_range": {"r²SCAN+rVV10": [48.7, 55.3], "PBEsol": [48.1, 54.5], "LDA": [62.8, 86.5]}, "permittivity_between_fields_of_±1_MV_per_cm": {"r²SCAN+rVV10": 51.5, "PBEsol": 50.3, "LDA": 70.6}, "polarisation_gained_in_each_field_uC_per_cm2": {"r²SCAN+rVV10": [4.47, 4.47], "PBEsol": [4.37, 4.37], "LDA": [6.16, 6.16]}, "energy_stored_in_each_field_J_per_cm3": {"r²SCAN+rVV10": [2.23, 2.23], "PBEsol": [2.15, 2.15], "LDA": [3.05, 3.05]}}, "soft_mode_along_a_b_c_per_cm": {"r²SCAN+rVV10": [244, 244, 86], "PBEsol": [229, 229, 81], "LDA": [244, 244, 53]}, "its_share_of_the_ions'_permittivity": {"r²SCAN+rVV10": [0.22, 0.22, 0.41], "PBEsol": [0.16, 0.16, 0.48], "LDA": [0.24, 0.24, 0.41]}, "the_cell's_lowest_and_highest_optical_vibration_per_cm": {"PBEsol": [62, 813]}, "gap_eV": {"r²SCAN+rVV10": 2.64, "PBEsol": 2.29, "LDA": 2.22, "HSE06": 3.87, "dielectric-dependent hybrid": 3.86}, "dielectric-dependent_hybrid's_share_of_exact_exchange": 0.17, "space_group": {"r²SCAN+rVV10": "C2, with a polar distortion", "PBEsol": "C2, with a polar distortion", "LDA": "C2, with a polar distortion"}, "a_b_c_A": {"r²SCAN+rVV10": [4.717, 4.717, 3.154], "PBEsol": [4.736, 4.736, 3.151], "LDA": [4.665, 4.665, 3.117]}, "angles_deg": {"r²SCAN+rVV10": [88.3, 91.7, 93.6], "PBEsol": [88.2, 91.8, 94.2], "LDA": [88.6, 91.4, 92.9]}, "volume_per_formula_unit_A3": {"r²SCAN+rVV10": 34.99, "PBEsol": 35.22, "LDA": 33.86}, "mean_polar_shift_of_Ti_along_a_b_c_A": {"r²SCAN+rVV10": [-0.008, -0.008, 0.0], "PBEsol": [-0.005, -0.005, 0.0], "LDA": [-0.008, -0.008, 0.0]}, "polarisation_of_the_ions'_shifts_by_formal_charges_uC_per_cm2": {"r²SCAN+rVV10": 7.3, "PBEsol": 6.1, "LDA": 8.4}, "what_explains_them_in_r²SCAN+rVV10": {"by_element": {"Ti": {"mean_bond_A": 1.912, "shortest_bond_A": 1.775, "coordination": 5.0, "largest_shift_A": 0.48, "mean_PBEsol_born_charge_along_a_b_c_e": [5.34, 5.34, 5.87]}, "Sb": {"mean_bond_A": 2.004, "shortest_bond_A": 1.982, "coordination": 6.0, "largest_shift_A": 0.06, "mean_PBEsol_born_charge_along_a_b_c_e": [5.35, 5.35, 5.4]}, "La": {"mean_bond_A": 2.344, "shortest_bond_A": 2.285, "coordination": 5.8, "largest_shift_A": 0.44, "mean_PBEsol_born_charge_along_a_b_c_e": [4.19, 4.19, 5.54]}, "O": {"largest_shift_A": 0.51, "mean_PBEsol_born_charge_along_a_b_c_e": [-2.6, -2.6, -2.89]}}, "framework's_bonds": {"ideal": 48, "lost": 2, "new": 2}, "valence_edge": {"over_the_mean_potential_at_the_oxygen_cores_eV": 122.75, "elements'_shares": {"O": 0.98}}, "conduction_edge": {"over_the_mean_potential_at_the_oxygen_cores_eV": 125.39, "elements'_shares": {"Ti": 0.92, "O": 0.06}}}, "changes": {"from": "rutile TiO₂, stress-free", "1000 over the mean static permittivity": {"r²SCAN+rVV10": 23.7, "PBEsol": 25.1, "LDA": 18.4, "methods_agree_on_the_sign": "yes"}, "the permittivity between fields of ±1 MV/cm along the most polarisable axis": {"r²SCAN+rVV10": -252.5, "PBEsol": -364.7, "LDA": -201.4, "methods_agree_on_the_sign": "yes"}, "the gap, in eV": {"r²SCAN+rVV10": 0.43, "PBEsol": 0.42, "LDA": 0.38, "HSE06": 0.47, "dielectric-dependent hybrid": 0.86, "methods_agree_on_the_sign": "yes"}}, "wholly_in_r²SCAN+rVV10": {"no_result": "The runs in finite fields, for r²SCAN+rVV10's own optical permittivity and Born charges, hadn't converged, since those charges were far from adding up to zero."}, "r²SCAN+rVV10_structure": {"cell_A": [[4.568, 4.568, 0.0], [4.86, -4.86, -0.142], [-4.623, 0.055, -6.235]], "fractional_positions": {"Ti": "0.3788 0.9281 0.7466; 0.8823 0.3219 0.7534; 0.2621 0.3247 0.5490; 0.9631 0.9253 0.9510; 0.7528 0.7344 0.4847; 0.5181 0.5156 0.0153", "Sb": "0.1367 0.6250 0.2500", "La": "0.5603 0.1250 0.2500", "O": "0.3807 0.2022 0.7697; 0.3804 0.5847 0.7728; 0.0578 0.7607 0.4897; 0.4497 0.7682 0.4939; 0.1711 0.3510 0.2941; 0.1269 0.8990 0.2059; 0.2058 0.4818 0.0061; 0.8610 0.0478 0.7303; 0.8576 0.6653 0.7272; 0.5710 0.2816 0.5769; 0.9691 0.2650 0.5401; 0.6432 0.4578 0.2629; 0.2441 0.9684 0.9231; 0.6790 0.9850 0.9599; 0.6303 0.7922 0.2371; 0.8180 0.4893 0.0103"}}, "notes_on_the_results": {"doubts": ["The rutile cell is partly rebuilt, since its framework has 2 bonds that the ideal phase lacks.", "The functionals end in different forms of the rutile cell, whose framework's bonds number 48 in r²SCAN+rVV10, 44 in PBEsol and 48 in the LDA.", "In r²SCAN+rVV10, PBEsol and the LDA the cell is polar, so its permittivity may be a frozen ferroelectric's, and far from that at room temperature."]}, "run_times": ["a search with the learned potential PET-MAD, 3 runs (24 atoms): 82 to 123 s each on 16 vCPUs (AMD EPYC).", "PBEsol relaxation in VASP, 14 runs (24 atoms): 84 to 1,021 s each on 16 vCPUs (AMD EPYC, Intel Xeon).", "PBEsol forces on displaced atoms in VASP, 12 runs (24 atoms): 873 to 2,580 s each on 16 vCPUs (AMD EPYC, Intel Xeon).", "r²SCAN+rVV10 relaxation in VASP, 3 runs (24 atoms): 1,021 to 1,312 s each on 16 vCPUs (AMD EPYC, Intel Xeon).", "PBEsol permittivity and Born charges by perturbation theory in VASP, 3 runs (24 atoms): 1,790 to 3,086 s each on 16 vCPUs (AMD EPYC, Intel Xeon).", "r²SCAN+rVV10 forces on displaced atoms in VASP, 10 runs (24 atoms): 541 to 1,339 s each on 16 vCPUs (AMD EPYC, Intel Xeon).", "r²SCAN+rVV10 relaxation under constant forces in VASP (24 atoms): 1,879 s on 16 vCPUs (AMD EPYC).", "r²SCAN+rVV10 levels on a fine mesh in VASP (24 atoms): 569 s on 16 vCPUs (AMD EPYC).", "PBEsol relaxation under constant forces in VASP (24 atoms): 329 s on 16 vCPUs (AMD EPYC).", "PBEsol levels on a fine mesh in VASP, 4 runs (24 atoms): 296 to 486 s each on 16 vCPUs (AMD EPYC).", "LDA relaxation in VASP, 3 runs (24 atoms): 192 to 699 s each on 16 vCPUs (AMD EPYC, Intel Xeon).", "LDA forces on displaced atoms in VASP, 7 runs (24 atoms): 216 to 1,705 s each on 16 vCPUs (AMD EPYC).", "LDA permittivity and Born charges by perturbation theory in VASP (24 atoms): 3,414 s on 16 vCPUs (Intel Xeon).", "LDA relaxation under constant forces in VASP (24 atoms): 415 s on 16 vCPUs (Intel Xeon).", "LDA levels on a fine mesh in VASP (24 atoms): 290 s on 16 vCPUs (AMD EPYC).", "HSE06 single point in VASP, 3 runs (24 atoms): 642 to 870 s each on 32 vCPUs (AMD EPYC).", "dielectric-dependent hybrid single point in VASP (24 atoms): 681 s on 32 vCPUs (Intel Xeon).", "r²SCAN+rVV10 permittivity and Born charges in finite fields in VASP (24 atoms): 3,861 s on 32 vCPUs (AMD EPYC).", "a search with the learned potential PET-MAD (24 atoms): 126 s on 32 vCPUs (AMD EPYC)."]}